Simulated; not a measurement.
{"formula": "NaCuBr4", "space_group": "P2_1/c", "property": "relaxed structure and formation energy", "method": {"name": "r²SCAN+rVV10", "program": "dft", "known_error": "On layered crystals in our tests, it missed measured formation enthalpies by 0.08 eV per atom and volumes by 1.9% on average. Its competing phases and elements may have used any of our builds. Put on one zero, their energies agreed within 0.13 meV per atom in nine of ten, but about one magnetic run in fifty ended in another state."}, "notes": ["A learned potential took the relaxation's first steps, and DFT finished it. No distortion of lower symmetry was looked for, except any that an order of spins or orbitals brings, so the crystal may be unstable against one.", "The hull is built from a list of measured and predicted phases of these elements, in the same method. Most of those were relaxed by a learned potential and then loosely by DFT, which in a few left the potential's cell as it was.", "In our tests the cohesive energies of 22 transition metals missed by 0.4 eV per atom on average, and a compound carries its elements' errors in proportion.", "A label such as Br1 counts that element's sites, in the structure's order.", "The formation energy is relative to bcc Na, fcc Cu and solid Br₂.", "Our list of phases has no other structure of this formula, so none was compared."], "caution": "Some of these results are doubtful; see the notes after them.", "values": {"formation_energy_eV_per_atom": -0.747, "energy_above_hull_meV_per_atom": 64, "cohesive_energy_eV_per_atom": 2.61, "band_gap_eV": 0.31, "gap_is_direct": true, "least_direct_gap_eV": 0.31, "density_g_per_cm3": 4.21, "volume_Å3_per_atom": 26.73, "magnetic_order": "none", "dimensions_of_bonding": 2, "is_polar": false, "nearest_neighbours_Å": {"Cu–Br": 2.33, "Na–Br": 2.88}, "neighbours": {"Na": "6 Br (2 at 2.88, 2 at 2.92 and 2 at 2.94 Å) [NaBr₆ octahedron, angles 70 to 110°]", "Cu": "6 Br (2 at 2.33, 2 at 2.35 and 2 at 3.40 Å) [CuBr₄ square]", "Br1": "2 Cu at 2.35 and 3.40 Å and 1 Na at 2.94 Å", "Br2": "1 Cu at 2.33 Å and 2 Na at 2.88 and 2.92 Å"}, "lowest_mixture_of_other_formulas": [{"formula": "CuBr2", "space_group": "C2/m", "share_of_atoms": 0.5, "formation_energy_eV_per_atom": -0.422, "structure_is_from": "the Materials Project"}, {"formula": "NaBr", "space_group": "Fm-3m", "share_of_atoms": 0.333, "formation_energy_eV_per_atom": -1.8, "structure_is_from": "the Materials Project"}, {"formula": "Br2", "share_of_atoms": 0.167}], "energy_above_that_mixture_meV_per_atom": 64}, "structure": {"cell": {"a": 6.859, "b": 4.154, "c": 12.874, "beta": 119.04}, "sites": [["Na", "2a", 0, 0, 0], ["Cu", "2d", 0.5, 0, 0.5], ["Br", "4e", 0.2153, 0.1745, 0.858], ["Br", "4e", 0.3298, 0.0077, 0.6184]], "relaxed_in": "r²SCAN+rVV10", "before_relaxation": {"source": "a calculated one from the Alexandria database", "space_group": "P2_1/c", "cell": {"a": 6.965, "b": 4.429, "c": 13.499, "beta": 120.56}, "sites": [["Na", "2a", 0, 0, 0], ["Cu", "2d", 0.5, 0, 0.5], ["Br", "4e", 0.2046, 0.2029, 0.8588], ["Br", "4e", 0.333, 0.0051, 0.6133]]}}, "notes_on_the_results": {"notes": ["With a gap as narrow as this crystal's, r²SCAN+rVV10 can put the wrong valley lowest, as it does in Ge.", "Through its 6 Br, Na shares edges with 2 Na and 4 Cu. Through its 6 Br, Cu shares edges with 4 Na and 2 Cu.", "The strongest bonds, judged by their lengths, form layers, and the shortest contact between those is Br–Br at 3.58 Å.", "No lower state came from starting with parallel or opposed spins.", "The band gap is direct, at the zone-boundary point k = (0.5, 0, 0). The valence bands are as high at a point near k = (0.5, 0.1, 0), to within 0.01 eV. Here k is in the reciprocal axes of the conventional cell.", "In r²SCAN+rVV10, a gap as narrow as this crystal's is often half the real one, or less."]}, "run_times": {"relaxation_and_ground_state": ["The learned potential PET-MAD, first guess at the structure, which DFT may not use (12 atoms): 12 s on 4 vCPUs (AMD EPYC).", "r²SCAN+rVV10 single point, 3 runs (12 atoms): from 8 s (36 k-points, light settings) to 21 s (30 k-points, spin-polarised) on 4 vCPUs (Intel Xeon), summing to 41 s.", "r²SCAN+rVV10 single point, 2 runs: 8 s (24 atoms, 18 k-points, spin-polarised, light settings) and 21 s (12 atoms, 144 k-points) on 16 vCPUs (Intel Xeon).", "r²SCAN+rVV10 relaxation, 2 runs (12 atoms): 8 s (120 k-points, 2 steps) and 26 s (60 k-points, 8 steps) on 16 vCPUs (Intel Xeon).", "r²SCAN+rVV10 single point with band energies, 3 runs (12 atoms, 72 k-points): from 5 s (bands at 27 k-points) to 13 s (bands at 148 k-points) on 16 vCPUs, summing to 27 s.", "Together these used 28 vCPU-minutes."]}}